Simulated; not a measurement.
{"formula": "MgSO4·H2O", "space_group": "C2/c", "property": "point defect", "of": {"defect": "Ni on Mg's site"}, "method": {"name": "r²SCAN supercell at one k-point, searched from several starting structures in PBEsol, corrected for its size, and set against HSE06's band edges", "program": "VASP 6.6.1, with our DFT code for the band edges and the permittivity, and pydefect 0.10.1 for the correction", "known_error": "Twenty-nine levels of Ti to Cu, nearly all in tetrahedral semiconductors, were 0.2 eV from measured ones on average, but both in gaps of over 3.5 eV were 0.8 too high; formation energies were 0.5 eV off for Schottky and Frenkel pairs, nearly all in halides, and a like calculation of neutral oxygen vacancies was 0.8 eV off."}, "notes": ["Charges from +2 to −4 were calculated, in a supercell of 90 atoms whose images lie 10.3 Å apart. There, at one mean-value k-point, away from Γ, VASP relaxed 37 defect structures with PBEsol, and then, with r²SCAN, the best at each charge that the defect held. A relaxation stops, often at its first step in the second functional, once it is predicted to gain under 4 meV more in the first or 8 meV in the second, and that gain is counted. One that runs out of steps may have up to 50 meV left. The size correction (after Kumagai and Oba) uses a static permittivity of 4.5 to 7.8 by axis.", "An electron that might trap itself beside it wasn't sought. Only the nearest neighbours are listed, so longer bonds may be left out.", "The remaining notes are on the crystal's structure and ground state.", "The gap in r²SCAN is typically 20 to 30% too narrow, by our tests."], "caution": "Some of these results are doubtful; see the notes after them.", "values": {"stable_charges": null, "transition_levels": null, "formation_energy_with_fermi_level_at_valence_band_top_eV": null, "formation_energy_with_fermi_level_in_mid_gap_eV": null}, "structure": {"cell": {"a": 6.783, "b": 7.775, "c": 7.507, "beta": 116.09}, "sites": [["Mg", "4c", 0.25, 0.25, 0], ["H", "8f", 0.0875, 0.0439, 0.7057], ["S", "4e", 0, 0.4113, 0.25], ["O", "4e", 0, 0.8812, 0.25], ["O", "8f", 0.0259, 0.3037, 0.1013], ["O", "8f", 0.1972, 0.477, 0.8466]], "relaxed_in": "r²SCAN", "starting_structure": "a measured one from the Crystallography Open Database"}, "ground_state": {"method": "r²SCAN", "program": "our DFT code", "energy_above_hull_meV_per_atom": 0, "magnetic_order": "none"}, "notes_on_the_results": {"notes": ["The band edges are HSE06's, by our DFT code, 7.7 eV apart. Aligned by the mean electrostatic potential, HSE06's valence-band top lies 0.86 eV below r²SCAN's, and its conduction-band bottom 0.39 eV above r²SCAN's, whose gap is 6.43 eV with the supercell's settings. Unless it is said below, a deep level stays put while those edges move, so its depth changes by that edge's shift.", "The defect's levels aren't settled, since at a charge of +1, 0 and −2 a run didn't finish or didn't settle, and at a charge of −4 the whole cell rearranged. Started from the same rearrangement, the perfect supercell gains nothing that matters in PBEsol, so the rearrangement is the defect's own, and reaches too far for this cell.", "The study goes on without counting those runs of the defect, so none of the numbers below is settled. As the Fermi level rises through the gap, the defect's charge goes from +1 to 0, then −3, then −4. (+1/0) lies 0.90 eV above the valence-band top and 6.77 eV below the conduction-band bottom. (0/−3) lies 5.77 eV above the valence-band top and 1.90 eV below the conduction-band bottom. It takes more than one electron at once (negative U), and there the charge −1 lies 0.29 eV higher and −2 lies 0.64 eV higher. (−3/−4) lies 7.15 eV above the valence-band top and 0.52 eV below the conduction-band bottom.", "At a charge of 0, with two unpaired electrons and 88% of the atoms' spin on one Ni, it has 6 O at 2.03 to 2.13 Å, where Mg had 6 O at 2.02 to 2.15 Å. At a charge of +1, with one unpaired electron and 73% of the atoms' spin on one Ni, it has 6 O at 1.92 to 2.13 Å, where Mg had 6 O at 2.02 to 2.15 Å. At a charge of −3, with one unpaired electron and 91% of the atoms' spin on one Ni, it has 2 O at 1.92 to 1.98 Å and 1 S at 2.08 Å, where Mg had 6 O at 2.02 to 2.15 Å (of which 4 O are now 2.65 to 3.37 Å away), and lies 1.4 Å off the site, and one H atom has moved 1.1 Å towards the defect's site. At a charge of −4, it has 1 S at 1.93 Å and 2 O at 2.02 Å, where Mg had 6 O at 2.02 to 2.15 Å (of which 4 O are now 2.65 to 3.43 Å away), and lies 1.7 Å off the site, and 2 O atoms have moved 1.0 to 1.1 Å off their sites.", "Formation energy, not settled: 0.10 eV with the Fermi level in mid-gap (−0.80 eV at the valence-band top and −6.11 eV at the conduction-band bottom), under the conditions of growth that favour the defect most, with chemical potentials, counted from the elements at 0 K, of −2.35 eV for Ni and −6.56 eV for Mg, in equilibrium with solid NiSO₄·H₂O from the Materials Project. Where the energy is below zero, the defect would form until it had moved the Fermi level.", "At a charge of −1 the defect can capture a hole from the valence-band top, which frees 6.06 eV. Its luminescence isn't settled, since its levels aren't, so these numbers are only for information. The atoms then move, by 3.0 amu^½ Å in mass-weighted distance, and give 1.54 eV to phonons, so the emission peaks at 4.52 eV. Of that relaxation, 0.50 eV is the correction for the cell's size, mostly for the ions' polarisation beyond it. The motion and its forces are only those within the cell. By the forces that set off that motion, the phonons' mean energy is 88 meV, and so the Huang–Rhys factor is 18. That makes the band 0.87 eV wide at half its height in the cold, and 0.90 eV at 300 K. The two states' parabolas cross 3.3 eV up, which is the classical barrier to capture without light. Any error in HSE06's gap passes into these energies. This capture is at the level (0/−1), 6.06 eV above the valence-band top and 1.61 eV below the conduction-band bottom. That isn't among the levels above, since the state at a charge of −1 misses being stable by 0.29 eV where it comes nearest. In that state, with one unpaired electron and 93% of the atoms' spin on one Ni, it has 6 O at 2.09 to 2.52 Å, where Mg had 6 O at 2.02 to 2.15 Å.", "At a charge of +1, 0, −2 and −4 at least one starting structure didn't settle, or rearranged the whole cell, and is left out. Where Ni has a partly filled d or f shell, its levels are less sure, since r²SCAN misplaces such a shell. The spin isn't settled, since with three unpaired electrons the charge of +1 lies only about 0.12 eV higher than with one."]}, "run_times": {"this_property": ["Our DFT code, r²SCAN single point (18 atoms, 63 k-points): 14 s on 4 vCPUs (Intel Xeon).", "Our DFT code, HSE06 single point (18 atoms, 30 k-points): 28 s on 16 vCPUs (Intel Xeon).", "Our DFT code, r²SCAN single point with band energies (18 atoms, 135 k-points, bands at 4 k-points): 21 s on 4 vCPUs (Intel Xeon).", "Our DFT code, r²SCAN DFPT Γ-point phonons, permittivity and Born charges with their ground state (18 atoms, 63 k-points, further k-points of its own for the field's response): 24 s on 16 vCPUs (AMD EPYC).", "pydefect, finite-size charge corrections, 35 runs: 2 to 4 s each on 4 vCPUs, summing to 76 s.", "Its runs, timed or not, include those on the perfect crystal, and any on an element, but not those behind its hull of competing phases."]}}